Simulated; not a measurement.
{"formula": "CaY5Ag4", "space_group": "P4/mmm", "property": "orbital make-up of the electronic states", "method": {"name": "r²SCAN, with Löwdin's projections of the states", "program": "our DFT code", "known_error": "In our tests on 61 crystals, our DFT code and VASP agreed within 0.05 eV on a centre and 1 point on a share nine times in ten, but another choice of orbitals often changes a share by 10 to 60% of itself, and typically moves a centre by 0.1 eV, or by 0.3 for an early metal's d and 0.7 for a metal's p."}, "notes": ["Our DFT code projects the states on free atoms' orbitals, made orthogonal by Löwdin's method, and our own script averages over energy, so counts and shares are approximate.", "A shell's centre is the mean energy of the middle 80% of its filled states, over all its element's atoms, and its marks are the means around their 10% and 90% points. Its count includes its share of the bonds, so a formally empty shell has one too.", "Energies are from the Fermi level, and states are counted down to −12 eV, or −17 for Y 4d. A shell may have gaps between its marks, so its centre is a mean and needn't be a level. Weight in a distant band can pull a mark far out, and the centre too.", "Densities of states are of both spins, and are converged to about 5%, except beside narrow peaks and in dips. Those at the Fermi level are averaged over about 0.1 eV, so beside a steep edge they take in its tail.", "The rest of the states lies in shells that aren't named, such as most elements' outer s, or in no orbital, as between the atoms. Most metals' empty p shells aren't projected on, so their neighbours' counts and shares take in part of that weight.", "The empty d shell of Ca is projected on for the shares, and not for the counts.", "The d shells of Ca and Y are wide enough to take in part of the neighbours' states, so their weight in the filled states and at the Fermi level can be too high."], "structure": {"cell": {"a": 3.632, "c": 20.246}, "sites": [["Ca", "1a", 0, 0, 0], ["Y", "1d", 0.5, 0.5, 0.5], ["Y", "2h", 0.5, 0.5, 0.1449], ["Y", "2h", 0.5, 0.5, 0.3211], ["Ag", "2g", 0, 0, 0.2301], ["Ag", "2g", 0, 0, 0.4112]], "relaxed_in": "r²SCAN", "starting_structure": "a calculated one from the Alexandria database"}, "values": {"filled_shells": {"Y 4d": {"electrons_per_atom": 2.1, "centre_eV": -1.65, "lower_mark_eV": -5.0, "upper_mark_eV": -0.2}, "Ag 4d": {"electrons_per_atom": 9.7, "centre_eV": -5.25, "lower_mark_eV": -5.6, "upper_mark_eV": -4.8}}, "states_at_the_fermi_level_per_eV_per_atom": 0.71, "mean_states_per_eV_per_atom_in_ranges_from_the_fermi_level": {"−1.5 to 0 eV": 0.67, "−0.3 to 0 eV": 0.71, "0 to 0.3 eV": 0.92, "0 to 1.5 eV": 1.04}, "shares_at_the_fermi_level_percent": {"Y 4d": 63, "Ca 3d": 9, "Ag 4d": 3, "the rest": 25}, "states_at_the_fermi_level_per_eV_per_atom_of_its_element": {"Ca 3d": 0.63, "Y 4d": 0.9, "Ag 4d": 0.056}}, "ground_state": {"method": "r²SCAN", "program": "our DFT code", "energy_above_hull_meV_per_atom": 41, "magnetic_order": "none"}, "notes_on_the_results": {"notes": ["Within 1.5 eV of the Fermi level the density of states, per eV and atom and averaged over about 0.1 eV, is highest (1.83) at +0.65 eV. It stays above half of that from +0.12 to +0.93 eV. Within 1.5 eV of the Fermi level it is lowest (0.41) at the lower end of that range."]}, "run_times": {"this_property": ["Our DFT code, r²SCAN single point with density of states, 2 runs (10 atoms, 300 k-points, 1,296-point k-mesh for the density of states): 21 to 26 s each on 16 vCPUs (AMD EPYC).", "Of these, the runs added for the analysis of the shells (methods run: r²SCAN) used 5.6 vCPU-minutes.", "Of these, the runs added for the analysis of the Fermi level (methods run: r²SCAN) used 6.9 vCPU-minutes.", "A calculation may also rest on runs that weren't added for it."]}}